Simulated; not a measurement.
{"series": "Ions by the loss of F from InF(NH2)ₙ, in the gas", "what_changes": "the number of NH2 ligands, n", "about": "These values are gathered from the members' own records, and the series may have further members that aren't given here. A pair of members is compared in the methods that have both. The methods disagree on it if two put it in opposite orders, each by more than any stated margin, and it's otherwise too close to tell if one is within that margin. Signs are counted likewise. A percentage is null where the mean size is within the margin. Agreement between methods doesn't show that they're right.", "quantities": [{"quantity": "the threshold at 0 K of dissociative attachment, with the electron on what is lost, in eV", "methods_and_checks": ["A threshold is the least energy that an electron has to bring for the parts at rest, with no barrier or resonance calculated, and a negative one means that the step gives out energy. Single points in PySCF, in a triple-zeta basis with diffuse functions (quadruple zeta for CCSD(T)), on ωB97X-D3(BJ) structures, with a shared spin–orbit shift and, unless the value is vertical, zero-point energy. A member may never have been made. Each ion has the lowest form that any start reached. Other isomers weren't searched for, and may lie lower. Thresholds of attachment aren't checked against measurements."], "members": [{"member": "e⁻ + InF → In + F⁻", "ωB97M-V": 2.01, "PBE0-D3(BJ)": 2.0, "r²SCAN-D4": 2.1, "B2GP-PLYP-D3(BJ)": 2.0, "CCSD(T)": 2.03}, {"member": "e⁻ + InF(NH2) → In(NH2) + F⁻", "ωB97M-V": -0.21, "PBE0-D3(BJ)": -0.11, "r²SCAN-D4": 0.05, "B2GP-PLYP-D3(BJ)": -0.31, "CCSD(T)": -0.25}, {"member": "e⁻ + InF(NH2)2 → In(NH2)2 + F⁻", "ωB97M-V": 1.58, "PBE0-D3(BJ)": 1.51, "r²SCAN-D4": 1.5, "B2GP-PLYP-D3(BJ)": 1.5, "CCSD(T)": 1.61}], "agreement": {"margin": 0.05, "all methods": {"on_each_member's_sign": {"agree": 2, "disagree": 0, "too_close_to_tell": 1}, "on_each_pair's_order": {"agree": 3, "disagree": 0}}, "PBE0-D3(BJ) against ωB97M-V": {"on_each_member's_sign": {"agree": 3, "disagree": 0}, "on_each_pair's_order": {"agree": 3, "disagree": 0}, "mean_difference": 0.00667, "mean_absolute_difference_as_percent_of_the_mean_size": 4.7, "mean_absolute_difference_in_changes_between_members_as_percent_of_their_mean_size": 7.7}, "r²SCAN-D4 against ωB97M-V": {"on_each_member's_sign": {"agree": 2, "disagree": 0, "too_close_to_tell": 1}, "on_each_pair's_order": {"agree": 3, "disagree": 0}, "mean_difference": 0.09, "mean_absolute_difference_as_percent_of_the_mean_size": 11.3, "mean_absolute_difference_in_changes_between_members_as_percent_of_their_mean_size": 15.3}, "B2GP-PLYP-D3(BJ) against ωB97M-V": {"on_each_member's_sign": {"agree": 3, "disagree": 0}, "on_each_pair's_order": {"agree": 3, "disagree": 0}, "mean_difference": -0.0633, "mean_absolute_difference_as_percent_of_the_mean_size": 5.0, "mean_absolute_difference_in_changes_between_members_as_percent_of_their_mean_size": 4.1}, "CCSD(T) against ωB97M-V": {"on_each_member's_sign": {"agree": 3, "disagree": 0}, "on_each_pair's_order": {"agree": 3, "disagree": 0}, "mean_difference": 0.00333, "mean_absolute_difference_as_percent_of_the_mean_size": 2.4, "mean_absolute_difference_in_changes_between_members_as_percent_of_their_mean_size": 3.2}}}, {"quantity": "the threshold at 0 K of dissociative ionisation, in eV", "methods_and_checks": ["A threshold is the least energy that an electron has to bring for the parts at rest, with no barrier or resonance calculated, and a negative one means that the step gives out energy. Single points in PySCF, in a triple-zeta basis with diffuse functions (quadruple zeta for CCSD(T)), on ωB97X-D3(BJ) structures, with a shared spin–orbit shift and, unless the value is vertical, zero-point energy. A member may never have been made. Each ion has the lowest form that any start reached. Other isomers weren't searched for, and may lie lower. The check that follows covers only the members that are marked as within it. On 16 measured thresholds of dissociative ionisation (of halomethanes, three hydrides and three carbonyls), ωB97M-V is off by a mean of 0.25 eV (2.1%), which passes the limit of 3% that was set beforehand, as do its trends."], "members": [{"member": "e⁻ + InF → In⁺ + F + 2 e⁻", "ωB97M-V": 11.11, "PBE0-D3(BJ)": 11.04, "r²SCAN-D4": 11.3, "B2GP-PLYP-D3(BJ)": 11.09, "CCSD(T)": 11.13}, {"member": "e⁻ + InF(NH2) → In(NH2)⁺ + F + 2 e⁻", "ωB97M-V": 11.03, "PBE0-D3(BJ)": 10.92, "r²SCAN-D4": 11.2, "B2GP-PLYP-D3(BJ)": 10.9, "CCSD(T)": 11.02}, {"member": "e⁻ + InF(NH2)2 → In(NH2)2⁺ + F + 2 e⁻", "ωB97M-V": 11.55, "PBE0-D3(BJ)": 11.38, "r²SCAN-D4": 11.56, "B2GP-PLYP-D3(BJ)": 11.51, "CCSD(T)": 11.64}], "agreement": {"margin": 0.05, "all methods": {"on_each_member's_sign": {"agree": 3, "disagree": 0}, "on_each_pair's_order": {"agree": 3, "disagree": 0}}, "PBE0-D3(BJ) against ωB97M-V": {"on_each_member's_sign": {"agree": 3, "disagree": 0}, "on_each_pair's_order": {"agree": 3, "disagree": 0}, "mean_difference": -0.117, "mean_absolute_difference_as_percent_of_the_mean_size": 1.0, "mean_absolute_difference_in_changes_between_members_as_percent_of_their_mean_size": 19.2}, "r²SCAN-D4 against ωB97M-V": {"on_each_member's_sign": {"agree": 3, "disagree": 0}, "on_each_pair's_order": {"agree": 3, "disagree": 0}, "mean_difference": 0.123, "mean_absolute_difference_as_percent_of_the_mean_size": 1.1, "mean_absolute_difference_in_changes_between_members_as_percent_of_their_mean_size": 34.6}, "B2GP-PLYP-D3(BJ) against ωB97M-V": {"on_each_member's_sign": {"agree": 3, "disagree": 0}, "on_each_pair's_order": {"agree": 3, "disagree": 0}, "mean_difference": -0.0633, "mean_absolute_difference_as_percent_of_the_mean_size": 0.6, "mean_absolute_difference_in_changes_between_members_as_percent_of_their_mean_size": 21.2}, "CCSD(T) against ωB97M-V": {"on_each_member's_sign": {"agree": 3, "disagree": 0}, "on_each_pair's_order": {"agree": 3, "disagree": 0}, "mean_difference": 0.0333, "mean_absolute_difference_as_percent_of_the_mean_size": 0.4, "mean_absolute_difference_in_changes_between_members_as_percent_of_their_mean_size": 19.2}}}, {"quantity": "the threshold at 0 K of dissociative attachment, with the electron on what remains, in eV", "methods_and_checks": ["A threshold is the least energy that an electron has to bring for the parts at rest, with no barrier or resonance calculated, and a negative one means that the step gives out energy. Single points in PySCF, in a triple-zeta basis with diffuse functions (quadruple zeta for CCSD(T)), on ωB97X-D3(BJ) structures, with a shared spin–orbit shift and, unless the value is vertical, zero-point energy. A member may never have been made. Each ion has the lowest form that any start reached. Other isomers weren't searched for, and may lie lower. Thresholds of attachment aren't checked against measurements."], "members": [{"member": "e⁻ + InF → In⁻ + F", "note": "One determinant may give only part of the spin–orbit lowering of the free In⁻, so thresholds that produce it may be too high.", "ωB97M-V": 5.11, "PBE0-D3(BJ)": 4.85, "r²SCAN-D4": 4.94, "B2GP-PLYP-D3(BJ)": 5.12, "CCSD(T)": 5.07}, {"member": "e⁻ + InF(NH2)2 → In(NH2)2⁻ + F", "ωB97M-V": 3.11, "PBE0-D3(BJ)": 3.03, "r²SCAN-D4": 3.08, "B2GP-PLYP-D3(BJ)": 3.03, "CCSD(T)": 3.07}], "agreement": {"margin": 0.05, "all methods": {"on_each_member's_sign": {"agree": 2, "disagree": 0}, "on_each_pair's_order": {"agree": 1, "disagree": 0}}, "PBE0-D3(BJ) against ωB97M-V": {"on_each_member's_sign": {"agree": 2, "disagree": 0}, "on_each_pair's_order": {"agree": 1, "disagree": 0}, "mean_difference": -0.17, "mean_absolute_difference_as_percent_of_the_mean_size": 4.1, "mean_absolute_difference_in_changes_between_members_as_percent_of_their_mean_size": 9.0}, "r²SCAN-D4 against ωB97M-V": {"on_each_member's_sign": {"agree": 2, "disagree": 0}, "on_each_pair's_order": {"agree": 1, "disagree": 0}, "mean_difference": -0.1, "mean_absolute_difference_as_percent_of_the_mean_size": 2.4, "mean_absolute_difference_in_changes_between_members_as_percent_of_their_mean_size": 7.0}, "B2GP-PLYP-D3(BJ) against ωB97M-V": {"on_each_member's_sign": {"agree": 2, "disagree": 0}, "on_each_pair's_order": {"agree": 1, "disagree": 0}, "mean_difference": -0.035, "mean_absolute_difference_as_percent_of_the_mean_size": 1.1, "mean_absolute_difference_in_changes_between_members_as_percent_of_their_mean_size": 4.5}, "CCSD(T) against ωB97M-V": {"on_each_member's_sign": {"agree": 2, "disagree": 0}, "on_each_pair's_order": {"agree": 1, "disagree": 0}, "mean_difference": -0.04, "mean_absolute_difference_as_percent_of_the_mean_size": 1.0, "mean_absolute_difference_in_changes_between_members_as_percent_of_their_mean_size": 0.0}}}]}